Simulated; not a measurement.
{"formula": "Sr2Cu(HSeO3)2(SeO3)2", "space_group": "P-1", "property": "effective masses", "method": {"name": "r²SCAN without spin–orbit coupling or phonons, as the bare bands' conductivity masses, averaged over each edge's carriers at 300 K", "program": "The DFT code and BoltzTraP2 26.3.1", "known_error": "We have no test on magnets or on bands as narrow as its electrons' and holes', whose masses depend strongly on the functional, and whose real carriers often hop as small polarons."}, "notes": ["A carrier's mass is the harmonic mean over directions.", "The distance to the next band is the least at one k-point, among the states within 0.1 eV of the edge.", "The moments are held in their order, which a real crystal may have lost at 300 K. Another order, even of nearly the same energy, can halve or double a heavy mass.", "Values are capped at 50 mₑ. A heavier mass is only rough, and the interpolation's noise can make it far too light.", "The remaining notes are on the crystal's structure and ground state.", "r²SCAN can choose the wrong magnetic order, or give one to a crystal that really has none."], "caution": "Some of these results are doubtful; see the notes after them.", "values": {"electron_mass_mₑ": 11, "electron_masses_by_direction_mₑ": {"along a": 3.7, "at 15° from c": "over 50", "at 6° from the normal to the ac plane": "over 50"}, "electron_density_of_states_mass_mₑ": 13, "effective_density_of_conduction_states_at_300_K_per_cm3": 1.1e+21, "distance_to_the_next_conduction_band_of_its_spin_eV": 2.07, "hole_mass_mₑ": "over 50", "hole_masses_by_direction_mₑ": {"at 11° from the normal to the bc plane": 41, "at 5° from [01−1]": "over 50", "at 21° from [111]": "over 50"}, "hole_density_of_states_mass_mₑ": 16, "effective_density_of_valence_states_at_300_K_per_cm3": 1.6e+21, "distance_to_the_next_valence_band_of_its_spin_eV": 0.39}, "structure": {"cell": {"a": 5.269, "b": 6.997, "c": 9.157, "alpha": 66.76, "beta": 75.6, "gamma": 80.44}, "sites": [["Sr", "2i", 0.1692, 0.1913, 0.5586], ["Cu", "1a", 0, 0, 0], ["H", "2i", 0.3691, 0.5966, 0.2423], ["Se", "2i", 0.1959, 0.5458, 0.778], ["Se", "2i", 0.3997, 0.0352, 0.185], ["O", "2i", 0.1277, 0.5301, 0.6147], ["O", "2i", 0.1323, 0.7952, 0.7549], ["O", "2i", 0.2034, 0.8689, 0.1708], ["O", "2i", 0.3058, 0.1117, 0.8374], ["O", "2i", 0.3361, 0.9625, 0.3877], ["O", "2i", 0.4459, 0.4514, 0.2787]], "relaxed_in": "r²SCAN", "starting_structure": "a calculated one from the Materials Project"}, "ground_state": {"method": "r²SCAN", "program": "dft", "energy_above_hull_meV_per_atom": 0, "magnetic_order": "antiferromagnetic"}, "notes_on_the_results": {"notes": ["Electrons: 3.74 mₑ along a, 480 at 15° from c and 870 at 6° from the normal to the ac plane, with a harmonic mean of 11.1. Their density-of-states mass, with all bands and valleys, is 12.6 mₑ. At the edge's own wavevector, the next band of its spin lies 2.54 eV higher. Among the states within 0.1 eV of the edge, that vertical distance falls to about 2.07 eV.", "Holes: 40.7 mₑ at 11° from the normal to the bc plane, 90 at 5° from [01−1] and 160 at 21° from [111], with a harmonic mean of 72. Their density-of-states mass, with all bands and valleys, is 15.9 mₑ. At the edge's own wavevector, the next band of its spin lies 0.54 eV lower. Among the states within 0.1 eV of the edge, that vertical distance falls to about 0.39 eV.", "The gap of these bands, 1.91 eV, is well under HSE06's, 4.11, but HSE06 can overstate the gaps of such compounds, so either may be the nearer.", "The magnetic cell is twice as large as the crystal's primitive cell. That folds the bands, so the next band can be the same one, brought from another wavevector.", "The remaining notes are on the crystal's structure and ground state.", "Learned potentials relaxed some other structures of this formula and put them higher, and DFT didn't calculate them, so one may still be lower.", "Without a U, the gap in r²SCAN of a compound with moments on an open d shell can be several times too narrow."]}, "run_times": {"this_property": ["r²SCAN single point with band energies, 5 runs (42 atoms, 72 k-points, spin-polarised): from 53 s (bands at 2 k-points) to 4.6 min (bands at 320 k-points) on 16 vCPUs (AMD EPYC), summing to 13 min.", "BoltzTraP2, band interpolation and Boltzmann transport (42 atoms, 6 bands, 316 irreducible k-points): 3 s on 4 vCPUs (AMD EPYC).", "Together these used 3.5 vCPU-hours."]}}